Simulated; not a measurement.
{"series": "The size of a vacancy of Al in metals", "what_changes": "the host", "about": "These values are gathered from the members' own records, and the series may have further members that aren't given here. A pair of members is compared in the methods that have both. The methods disagree on it if two put it in opposite orders, each by more than any stated margin, and it's otherwise too close to tell if one is within that margin. Signs are counted likewise. A percentage is null where the mean size is within the margin. Agreement between methods doesn't show that they're right.", "quantities": [{"quantity": "the relaxation volume, in Å³", "methods_and_checks": ["Plane-wave PAW DFT, from supercells' stresses, with each method on its own lattice. On about 4×4×4 k-points the main method (PBEsol, or RPBE in Fe, Co and Ni) missed 63 measured volumes of solutes and vacancies in elemental metals by just over 25% of their mean size on average, with every clear sign right, which narrowly fails a mark that was set beforehand. It was worst in iron and for both vacancies that were checked, whose contractions came out about twice the measured ones. No compound was checked. The series' departures from straight lines depend on the k-mesh, and are unsure."], "members": [{"member": "B2 NiAl", "PBEsol": -5.8, "r²SCAN": -5.7, "RPBE": -5.6}, {"member": "B2 RuAl", "PBEsol": -6.1, "r²SCAN": -4.5, "RPBE": -5.9}, {"member": "L1₂ Al3Sc", "PBEsol": -1.4, "r²SCAN": -0.7, "RPBE": -1.3}, {"member": "θ-phase CuAl2", "PBEsol": -4.6, "r²SCAN": -3.9, "RPBE": -4.1}], "agreement": {"margin": 0.7, "all methods": {"on_each_member's_sign": {"agree": 3, "disagree": 0, "too_close_to_tell": 1}, "on_each_pair's_order": {"agree": 4, "disagree": 0, "too_close_to_tell": 2}}, "r²SCAN against PBEsol": {"on_each_member's_sign": {"agree": 3, "disagree": 0, "too_close_to_tell": 1}, "on_each_pair's_order": {"agree": 4, "disagree": 0, "too_close_to_tell": 2}, "mean_difference": 0.775, "mean_absolute_difference_as_percent_of_the_mean_size": 17.3, "mean_absolute_difference_in_changes_between_members_as_percent_of_their_mean_size": 29.4}, "RPBE against PBEsol": {"on_each_member's_sign": {"agree": 4, "disagree": 0}, "on_each_pair's_order": {"agree": 5, "disagree": 0, "too_close_to_tell": 1}, "mean_difference": 0.25, "mean_absolute_difference_as_percent_of_the_mean_size": 5.6, "mean_absolute_difference_in_changes_between_members_as_percent_of_their_mean_size": 7.8}}}]}